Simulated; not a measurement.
{"formula": "ZnCr2Se4", "space_group": "Fd-3m", "property": "relaxed structure and ground state", "method": {"name": "vdW-DF-cx", "program": "VASP 6.6.1", "in_general": "The crystal is relaxed with density functional theory in VASP, a plane-wave PAW code, using vdW-DF-cx, a nonlocal van der Waals functional, with spin. DFT starts from a learned potential's guess (PET-MAD or PET-OMat) where that lies near the starting structure, and from the starting structure too where the guess goes far. A few collinear magnetic orders are tried wherever a moment survives, and the relaxation keeps the starting symmetry unless such an order lowers it. All this is at 0 K, for perfectly ordered crystals, without zero-point energy, spin–orbit coupling or a Hubbard U. VASP gives the energies, forces and stresses, and our own optimiser moves the atoms and the cell, with the stress corrected for the finite cutoff.", "caveats": ["This functional's exchange is a GGA's, which makes a magnetic insulator's gap far too narrow, or closes it. In our test rev-vdW-DF2 gave NiCl₂ 1.0 eV, where HSE06 gave 4.2.", "The ground state's runs didn't search the filling of the open d or f shell, so a state of lower energy, perhaps with a gap, may have been missed."]}, "notes": ["This functional's exchange is a GGA's, which makes a magnetic insulator's gap far too narrow, or closes it. In our test rev-vdW-DF2 gave NiCl₂ 1.0 eV, where HSE06 gave 4.2."], "caution": "Some of these results are doubtful; see the notes after them.", "values": {"volume_Å3_per_atom": 20.48, "density_g_per_cm3": 5.62, "formation_energy_eV_per_atom": -0.551, "band_gap_eV": 0.0, "magnetic_order": "ferromagnetic", "net_spin_moment_μB_per_formula_unit": 6.0, "largest_atomic_spin_moment_μB": 2.81}, "structure": {"origin_choice": 2, "cell": {"a": 10.467}, "sites": [["Zn", "8a", 0.125, 0.125, 0.125], ["Cr", "16d", 0.5, 0.5, 0.5], ["Se", "32e", 0.26, 0.26, 0.26]], "relaxed_in": "vdW-DF-cx", "starting_structure": "a calculated one from the Materials Project", "before_relaxation": {"space_group": "Fd-3m", "origin_choice": 2, "cell": {"a": 10.542}, "sites": [["Zn", "8a", 0.125, 0.125, 0.125], ["Cr", "16d", 0.5, 0.5, 0.5], ["Se", "32e", 0.2596, 0.2596, 0.2596]]}}, "notes_on_the_results": {"notes": ["Relaxed ZnCr₂Se₄: space group Fd-3m, 14 atoms in the primitive cell, 20.48 Å³ per atom, 5.62 g/cm³", "Neighbours: Zn has 4 Se at 2.45 Å [ZnSe₄ tetrahedron]. Cr has 6 Se at 2.52 Å [CrSe₆ octahedron, angles 85 to 95°]. Se has 1 Zn at 2.45 Å and 3 Cr at 2.52 Å. The shortest Cr–Cr distance is 3.70 Å.", "Formation energy: −0.551 eV per atom, from hcp Zn (space group P6_3/mmc), antiferromagnetic bcc Cr (space group Im-3m) and trigonal Se (space group P3_121).", "Magnetism: undecided, since the lowest states are too close to rank with confidence. One has opposed spins and no net moment, and the results here are for another, which is ferromagnetic, with a net moment of 6.00 μB per formula unit (μ₀M = 0.487 T). The moments within atomic spheres, whose radii are about 0.4 of each atom's shortest bond and so grow with it, are Cr 2.81, Se −0.07 μB.", "This is the lowest state found from six collinear starts. On the structure relaxed from parallel spins, rougher runs with fewer k-points give the states these energies in meV per Cr, by the share of Cr–Cr pairs that are opposed: parallel, 0; 1/3 at 3.70 Å and 2/3 at 6.41 Å, +5.1; half at 3.70 Å and half at 6.41 Å, +16.0; 2/3 at 3.70 Å and 1/3 at 6.41 Å, +27. With each relaxed and with the full k-points, the best other state lies 2.3 meV per Cr higher. The gap depends on the order: in vdW-DF-cx and on the same k-points, the other state, with opposed spins and no net moment, has a gap of 0.65 eV. The list leaves out further states, from +41 up.", "Band gap (vdW-DF-cx): none, as the valence and conduction bands overlap, by at least 0.03 eV. The density of states at the Fermi level, averaged over about 0.1 eV, is under 0.02 per eV per atom. It is a half-metal: the majority spin has a gap of 0.55 eV, with the Fermi level 0.14 eV above the gap's lower edge."]}, "run_times": {"this_calculation": ["VASP, vdW-DF-cx single point, 6 runs (14 atoms): from 40 s (16 k-points, spin-polarised, light settings) to 4.4 min (5×5×5 k-mesh, spin-polarised, light settings) on 16 vCPUs, summing to 13 min.", "VASP, vdW-DF-cx single point, 4 runs (28 atoms, spin-polarised): from 3.5 min (54 k-points, light settings) to 13 min (108 k-points) on 32 vCPUs, summing to 24 min.", "The learned potential PET-OMat, finite-difference Hessian to precondition DFT's relaxation, 2 runs: 10 s (14 atoms) and 11 s (28 atoms) on 4 vCPUs.", "VASP, vdW-DF-cx relaxation (14 atoms, 4×4×4 k-mesh, spin-polarised, 3 steps): 5.8 min on 16 vCPUs (AMD EPYC).", "VASP, vdW-DF-cx relaxation (28 atoms, 36 k-points, spin-polarised, 4 steps): 29 min on 32 vCPUs (AMD EPYC).", "VASP, vdW-DF-cx single point with band energies (14 atoms, 6×6×6 k-mesh, bands at 124 k-points, spin-polarised): 17 min on 16 vCPUs (AMD EPYC).", "Together these used 38 vCPU-hours."]}}